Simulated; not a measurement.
{"formula": "BaGa2Si2O8", "space_group": "C2/c", "property": "the electronic and static permittivities, Born charges and optical vibrations at Γ", "method": {"name": "the dielectric response, starting from the crystal as relaxed in r²SCAN+rVV10", "program": "our DFT code", "run_in": "r²SCAN+rVV10", "as_run": ["Our DFT code calculated the response to a field by perturbation theory in r²SCAN, and the vibrations at Γ from displacements in r²SCAN+rVV10, for the relaxed crystal."], "by_quantity": ["birefringence: r²SCAN, of the electrons alone, at long wavelengths; in size", "electronic permittivity: r²SCAN", "refractive index: r²SCAN, of the electrons alone, at long wavelengths"], "in_general": "Perturbation theory gives the electronic permittivity and, except in most magnets, the Born charges. Where it can't take the ground state's functional, another stands in. Harmonic vibrations give the ions' part. Against measurements, r²SCAN's electronic permittivity was typically 5% off (HSE06's 2%), at worst 31% high or 66% low, and the top frequency 3%. Across 120 crystals, r²SCAN's static permittivity was typically 4% off below 20, and 21% above. Our DFT code gives the electrons' response and force constants. A repeat uses VASP. Our own scripts take slopes where runs give only forces or Berry phases, impose symmetry and sum rules, find the modes, and apply Gonze and Lee's formulas."}, "notes": ["Our DFT code calculated the response to a field by perturbation theory in r²SCAN, and the vibrations at Γ from displacements in r²SCAN+rVV10, for the relaxed crystal."], "values": {"electronic_permittivity": "2.71 (in r²SCAN)", "static_permittivity": 7.9, "refractive_index": "1.648 (in r²SCAN)", "birefringence": "0.018 (in r²SCAN)", "lowest_optical_vibration_at_Γ_in_cm⁻¹": 43, "highest_vibration_at_Γ_without_the_longitudinal_shift_in_cm⁻¹": 1086, "highest_vibration_at_Γ_with_the_longitudinal_shift_in_cm⁻¹": 1105}, "structure": {"cell": {"a": 13.446, "b": 13.196, "c": 8.711, "beta": 100.91}, "sites": [["Ba", "8f", 0.186, 0.2495, 0.2151], ["Ga", "8f", 0.0761, 0.1233, 0.5323], ["Ga", "8f", 0.13, 0.4341, 0.8847], ["Si", "8f", 0.0767, 0.362, 0.5187], ["Si", "8f", 0.1448, 0.0703, 0.9039], ["O", "8f", 0.0449, 0.3678, 0.9918], ["O", "8f", 0.0608, 0.1153, 0.9984], ["O", "8f", 0.1065, 0.2492, 0.4666], ["O", "8f", 0.1157, 0.4303, 0.3862], ["O", "8f", 0.1365, 0.0517, 0.3958], ["O", "8f", 0.1387, 0.3838, 0.6937], ["O", "8f", 0.142, 0.1199, 0.7334], ["O", "8f", 0.2504, 0.1162, 0.0039]], "relaxed_in": "r²SCAN+rVV10", "starting_structure": "a measured one from the Crystallography Open Database"}, "notes_on_the_results": {"notes": ["Electronic permittivity ε∞, with the ions held: 2.72 along b, and from 2.68 to 2.74 in the plane of a and c, with a mean of 2.71. Well below the gap and above the vibrations, the mean gives a refractive index of 1.648, and the birefringence is 0.018.", "Born charges in e, as means over directions, with their range over an element's sites: Ba +2.69, Ga +2.76 to +2.78, Si +3.09 to +3.13, O −1.91 to −1.70.", "Static permittivity, with the ions free and the cell held: 7.71 along b, and from 6.22 to 9.79 in the plane of a and c, with a mean of 7.91. Of the 5.19 that the ions add to the mean, 1.01 comes from the vibration at 59 cm⁻¹ (kinetic energy 52% Ba, 30% O and 11% Ga) and 0.45 from that at 101 cm⁻¹ (55% Ba, 27% O and 14% Ga). The lowest vibration that adds 0.1 or more is at 51 cm⁻¹ (54% Ba, 24% O and 17% Ga), and adds 0.27. The polar vibrations' mean frequency, weighted by what each adds and taken over inverse squares, is 97 cm⁻¹.", "Optical vibrations at Γ, without the longitudinal shift, run from 43 to 1086 cm⁻¹, and number 153. The lowest one's kinetic energy is 70% Ba and 21% O, and the highest one's 68% O and 32% Si. With the field that a long polar wave brings, the highest frequency in any direction is 1105 cm⁻¹."]}, "run_times": {"this_calculation": ["Our DFT code, r²SCAN+rVV10 finite-difference Γ-point phonons with their ground state (52 atoms, 18 k-points): 13 min on 16 vCPUs (AMD EPYC).", "Our DFT code, r²SCAN DFPT permittivity and Born charges with their ground state (52 atoms, 18 k-points, 18-point k-mesh for the density and further k-points of its own for the field's response): 53 s on 16 vCPUs (Intel Xeon).", "Together these used 3.7 vCPU-hours."]}}